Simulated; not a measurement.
{"formula": "V3Ge", "space_group": "Pm-3n", "property": "a calculation that gave no result", "of": {"calculation": "a slab", "settings": {"faces": 3, "most_electrons": 2100, "hybrid_electrons": 1200, "states": true, "thickness": 12, "hybrid": false}, "face": "(1 1 0)", "cut": "2 of 3"}, "method": {"name": "a slab, for the crystal as relaxed in r²SCAN", "program": "dft"}, "caution": "The crystal's structure or ground state is in some doubt; see the notes after the results.", "structure": {"cell": {"a": 4.735}, "sites": [["V", "6c", 0.25, 0, 0.5], ["Ge", "2a", 0, 0, 0]], "relaxed_in": "r²SCAN", "starting_structure": "a measured one from the Crystallography Open Database"}, "ground_state": {"method": "r²SCAN", "program": "dft", "energy_above_hull_meV_per_atom": 0, "magnetic_order": "ferromagnetic", "kind_of_order_is_decided_in_this_method": false}, "notes_on_the_results": {"notes": ["The slab of (1 1 0) gave no values. A run needed more time or memory than it was given.", "The remaining notes are on the crystal's structure and ground state.", "The magnetic order is undecided, since the lowest states are too close to rank with confidence. DFT often gives a metal weak moments that the real one lacks, so this one's may not be real."]}, "run_times": {"this_calculation": ["The learned potential PET-OMat, first guess at the structure, which DFT may not use (8 atoms): 9 s on 4 vCPUs (Intel Xeon).", "The learned potential PET-OMat, screening and relaxations of candidate slabs, 3 runs (at most 96 atoms): from 58 s (1 face) to 89 s (8 faces) on 16 vCPUs, summing to 3.6 min.", "r²SCAN relaxation in a fixed cell, 5 runs (spin-polarised, cell with vacuum): from 9.1 min (24 atoms, 64 k-points, 5 steps) to 38 min (48 atoms, 36 k-points, 5 steps) on 16 vCPUs (AMD EPYC), summing to 92 min.", "r²SCAN single point, 7 runs (spin-polarised): from 2.2 min (16 atoms, 1,134 k-points) to 19 min (48 atoms, 81 k-points, cell with vacuum) on 16 vCPUs, summing to 56 min.", "r²SCAN single point, 6 runs (8 atoms, spin-polarised): from 1.9 min (2,016 k-points) to 25 min (2,160 k-points) on 4 vCPUs, summing to 76 min.", "r²SCAN relaxation in a fixed cell, with its SCF unconverged, 4 runs (64 atoms, 24 k-points, spin-polarised, cell with vacuum): from 83 min to 3.3 h (1 step) on 16 vCPUs, summing to 9.7 h.", "r²SCAN relaxation in a fixed cell, out of memory, 2 runs (64 atoms, 24 k-points, spin-polarised, cell with vacuum): 4 to 5 s each on 32 vCPUs (AMD EPYC).", "Together these used 200 vCPU-hours."]}}